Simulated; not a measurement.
{"formula": "Cu2BeSnSe4", "space_group": "I-4", "property": "Seebeck coefficient against doping and temperature", "of": {"carriers": "electrons"}, "method": {"name": "Boltzmann equation at a constant relaxation time, on r²SCAN's bands with spin–orbit coupling", "program": "Our DFT code and BoltzTraP2 26.3.1", "known_error": "In our tests on 18 doped crystals with gaps under 1 eV in r²SCAN, it missed 76 measured coefficients by 24 μV/K in the median, and nine in ten by under 100."}, "notes": ["BoltzTraP2 interpolated the bands from 326 k-points that symmetry leaves distinct, and misses further points near the edges by about 1 meV.", "The undoped values hang on the gap, and the coefficient above all on the assumption that electrons and holes have the same relaxation time. At 300 K they hold only for a perfect crystal, since a real one's defects can outnumber so few carriers.", "Each mass is that of one parabolic band with as many electrons and the same conductivity or Seebeck coefficient. Those are of the electrons alone, and count the undoped crystal's own among them.", "The values without an axis are for grains of all orientations side by side.", "While one sign of carrier conducts, the coefficient depends on how the relaxation time changes with energy, and not on its length. The second set of values has scattering in proportion to the density of states, which in doped crystals missed measurements by more, nearly always falling short, and sometimes had the wrong sign.", "Doping only moves the Fermi level in the static crystal's bands, which is crude at 10²¹ per cm³. Phonon drag and polarons are left out, and whether the crystal can be so doped or so heated isn't calculated.", "The remaining notes are on the crystal's structure and ground state.", "r²SCAN puts Cu's and Ag's filled d levels too high, so such a compound's gap is typically 0.6 to 1.1 eV too narrow, and can close."], "caution": "Some of these results are doubtful; see the notes after them.", "values": {"net_doping_per_cm3": [1e+18, 1e+19, 1e+20, 1e+21], "seebeck_coefficient_microvolt_per_K": {"300 K": [-251, -145, -72, -22], "600 K": [-387, -264, -133, -48], "900 K": [-195, -283, -184, -73]}, "seebeck_coefficient_with_scattering_by_density_of_states_microvolt_per_K": {"300 K": [-151, -4, -17, 20], "600 K": [-266, -101, -18, 30], "900 K": [-222, -168, -45, 26]}, "seebeck_coefficient_by_axis_microvolt_per_K": {"a": {"300 K": [-252, -146, -74, -28], "600 K": [-396, -267, -137, -56], "900 K": [-225, -297, -192, -82]}, "c": {"300 K": [-249, -143, -67, 8], "600 K": [-367, -254, -119, -8], "900 K": [-120, -246, -160, -30]}}, "conductivity_over_relaxation_time_1e18_per_ohm_m_s": {"300 K": [0.2, 1.5, 9.1, 41], "600 K": [0.15, 1.1, 8.1, 38], "900 K": [0.58, 1.0, 6.8, 35]}, "conductivity_over_relaxation_time_by_axis_1e18_per_ohm_m_s": {"a": {"300 K": [0.21, 1.6, 9.9, 51], "600 K": [0.16, 1.2, 9.0, 48], "900 K": [0.62, 1.1, 7.7, 43]}, "c": {"300 K": [0.18, 1.3, 7.5, 21], "600 K": [0.12, 0.93, 6.5, 20], "900 K": [0.5, 0.84, 5.1, 18]}}, "undoped_seebeck_coefficient_microvolt_per_K": {"300 K": -559, "600 K": -268, "900 K": -170}, "undoped_seebeck_coefficient_with_scattering_by_density_of_states_microvolt_per_K": {"300 K": -720, "600 K": -345, "900 K": -228}, "undoped_seebeck_coefficient_by_axis_microvolt_per_K": {"a": {"300 K": -587, "600 K": -296, "900 K": -203}, "c": {"300 K": -496, "600 K": -201, "900 K": -90}}, "undoped_conductivity_over_relaxation_time_1e18_per_ohm_m_s": {"300 K": 0.00027, "600 K": 0.064, "900 K": 0.55}, "undoped_conductivity_over_relaxation_time_by_axis_1e18_per_ohm_m_s": {"a": {"300 K": 0.00028, "600 K": 0.067, "900 K": 0.59}, "c": {"300 K": 0.00024, "600 K": 0.058, "900 K": 0.48}}, "undoped_carriers_of_each_sign_per_cm3": {"300 K": 1100000000000000.0, "600 K": 4.2e+17, "900 K": 5e+18}, "fermi_level_above_the_conduction_band_bottom_eV": {"300 K": [0.01, 0.09, 0.22, 0.49], "600 K": [-0.09, 0.03, 0.19, 0.47], "900 K": [-0.11, -0.05, 0.14, 0.44]}, "conductivity_mass_in_electron_masses": {"300 K": [0.14, 0.19, 0.31, 0.69], "600 K": [0.23, 0.25, 0.35, 0.73], "900 K": [0.33, 0.34, 0.41, 0.81]}, "seebeck_mass_in_electron_masses": {"300 K": [0.15, 0.27, 0.53, 0.73], "600 K": [0.33, 0.38, 0.55, 0.81], "900 K": [0.49, 0.5, 0.6, 0.83]}, "highest_power_factor_over_relaxation_time_1e10_W_per_m_K2_s": {"300 K": 4.9, "600 K": 14, "900 K": 25}, "doping_at_that_power_factor_per_cm3": {"300 K": 6e+19, "600 K": 1e+20, "900 K": 2e+20}, "seebeck_coefficient_at_that_power_factor_microvolt_per_K": {"300 K": -91, "600 K": -123, "900 K": -140}, "with_a_coefficient_of_at_least_100_microvolt_per_K": {"highest_power_factor_over_relaxation_time_1e10_W_per_m_K2_s": {"300 K": 4.9}, "doping_at_that_power_factor_per_cm3": {"300 K": 4e+19}, "seebeck_coefficient_at_that_power_factor_microvolt_per_K": {"300 K": -101}}, "gap_of_these_bands_eV": 0.45}, "structure": {"cell": {"a": 5.593, "c": 11.016}, "sites": [["Cu", "2a", 0, 0, 0], ["Cu", "2c", 0, 0.5, 0.25], ["Be", "2b", 0, 0, 0.5], ["Sn", "2d", 0, 0.5, 0.75], ["Se", "8g", 0.224, 0.2507, 0.3871]], "relaxed_in": "r²SCAN", "starting_structure": "a calculated one, made by putting other elements into a structure from the Materials Project or the Crystallography Open Database and relaxing it with the learned potential PET-OMat"}, "ground_state": {"method": "r²SCAN", "program": "our DFT code", "energy_above_hull_meV_per_atom": 18, "magnetic_order": "none"}, "repeats": [{"of": "Boltzmann transport at a constant relaxation time", "report": ["It rests on VASP's bands in r²SCAN, with spin–orbit coupling. Only the bands were repeated. Any amount by which they were moved apart is set by the first code's gaps, and is unchecked. The interpolation, the sums and what is assumed of the scattering are the same for both codes.", "The bands then have a gap of 0.43 eV.", "At the same dopings, the Seebeck coefficients in μV/K are −246, −142, −71 and −22 at 300 K; −378, −260, −132 and −48 at 600 K; −192, −277, −183 and −72 at 900 K.", "Undoped, the coefficient is −542 at 300 K; −265 at 600 K; −168 at 900 K.", "The doped conductivities over the relaxation time, in 10¹⁸/(Ω m s), are 0.21, 1.5, 9.2 and 41 at 300 K; 0.15, 1.1, 8.2 and 39 at 600 K; 0.62, 1.1, 6.9 and 35 at 900 K."], "run_times": {"this_calculation": ["BoltzTraP2, band interpolation and Boltzmann transport (8 atoms, 12 bands, 319 irreducible k-points): 14 s on 4 vCPUs (AMD EPYC).", "BoltzTraP2, band interpolation and search for valleys (8 atoms, 12 bands, 319 irreducible k-points): 11 s on 4 vCPUs (AMD EPYC)."]}}], "notes_on_the_results": {"notes": ["The undoped crystal's own electrons and holes change the coefficient by 10 μV/K or more up to 10¹⁸ per cm³ at 600 K and up to 10¹⁹ at 900 K, and the second set's often at heavier doping and lower temperature too. Those values hang on the gap, and on giving electrons and holes the same relaxation time. r²SCAN usually makes a gap too narrow. HSE06 gives these bands a gap of 1.12 eV.", "The bands have a gap of 0.45 eV, against a gap of 0.48 eV without spin–orbit coupling.", "Within 0.3 eV of their bottom, the conduction bands have minima at Γ (one valley) and at the zone-boundary point k = (0.5, 0.5, 0) (2 valleys, 0.11 eV higher). Here k is in the reciprocal axes of the conventional cell. Valleys with a barrier of under 15 meV between them count as one.", "The highest power factor is sought among the dopings of 10¹⁷ to 10²¹ per cm³ that give the coefficient the carriers' own sign, and leave the Fermi level within 0.5 eV of the gap. At 300 K its coefficient is under 100 μV/K in size, so the carriers' own conduction of heat would leave a poor thermoelectric."]}, "run_times": {"this_property": ["Our DFT code, r²SCAN+SOC single point with band energies, 4 runs (8 atoms, 128 k-points): from 14 s (bands at 15 k-points) to 50 s (bands at 170 k-points) on 16 vCPUs (AMD EPYC), summing to 2.1 min.", "BoltzTraP2, band interpolation and Boltzmann transport (8 atoms, 12 bands, 326 irreducible k-points): 14 s on 4 vCPUs (AMD EPYC).", "BoltzTraP2, band interpolation and search for valleys (8 atoms, 12 bands, 326 irreducible k-points): 13 s on 4 vCPUs (AMD EPYC).", "Together these used 36 vCPU-minutes."]}}